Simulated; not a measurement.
{"formula": "Zr6AuSb2", "space_group": "P-62m", "property": "electric field gradients and quadrupole couplings", "method": {"name": "r²SCAN", "program": "dft", "known_error": "These runs use's own PAW data, which differ from the ground state's."}, "notes": ["The gradients are for atoms at rest. Vzz is the tensor's principal value of largest size. A coupling is the size of eQVzz/h, for the isotope's tabulated quadrupole moment Q (Stone, IAEA, INDC(NDS)-0833, 2021). A site's number counts its element's sites in the structure's order.", "Spin–orbit coupling is left out, which can move the gradients at and beside Au and Sb. In our tests it moved some heavy elements' by next to nothing, and Bi's in Bi₂Se₃ by over half."], "caution": "Some of these results are doubtful; see the notes after them.", "values": {"sites": {"Zr1": {"Vzz_1e21_V_per_m2": -5.82, "asymmetry": 0.9, "isotope": "91Zr", "quadrupole_coupling_size_MHz": 24.8, "highest_NQR_line_MHz": 6.65}, "Zr2": {"Vzz_1e21_V_per_m2": 4.26, "asymmetry": 0.36, "isotope": "91Zr", "quadrupole_coupling_size_MHz": 18.1, "highest_NQR_line_MHz": 5.31}, "Au": {"Vzz_1e21_V_per_m2": 11.0, "asymmetry": 0.0, "Vzz_axis": "along c", "isotope": "197Au", "quadrupole_coupling_size_MHz": 146, "highest_NQR_line_MHz": 73.1}, "Sb": {"Vzz_1e21_V_per_m2": 3.79, "asymmetry": 0.0, "isotope": "121Sb", "quadrupole_coupling_size_MHz": 49.7, "highest_NQR_line_MHz": 14.9}}}, "structure": {"cell": {"a": 7.812, "c": 3.8}, "sites": [["Zr", "3f", 0.407, 0, 0], ["Zr", "3g", 0.7464, 0, 0.5], ["Au", "1a", 0, 0, 0], ["Sb", "2d", "1/3", "2/3", 0.5]], "relaxed_in": "r²SCAN", "starting_structure": "a calculated one from the Alexandria database"}, "ground_state": {"method": "r²SCAN", "program": "dft", "energy_above_hull_meV_per_atom": 0, "magnetic_order": "none"}, "notes_on_the_results": {"notes": ["By Löwdin's projections in the DFT code, Au's d orbitals hold 9.36 electrons, and dxy + dx²−y² − (dxz + dyz)/2 − dz² is +0.04, with z along the axis of Vzz. These counts move charge from anions to cations, so they compare only between sites with like neighbours, and to about 0.03 electron. A positive imbalance makes Vzz more positive, but uneven p orbitals, which aren't counted, often outweigh it.", "The gradient at Au is less sure than the known error says. Those of linear gold(I) were 11 to 38% too small, and those of square-planar gold(III) up to 1.9 mm/s off, most of all where the measured one is near zero.", "At Zr1, Zr2 and Sb, a coarser mesh of k-points may change the gradient by up to a quarter, or by 0.04 × 10²¹ V/m² where it is small.", "Where the asymmetry is near 1, Vzz's sign and axis say little."]}, "run_times": {"this_property": ["r²SCAN single point with electric field gradients (9 atoms, 2,662 k-points): 2.2 min on 4 vCPUs (Intel Xeon).", "r²SCAN single point with electric field gradients on a coarser k-mesh as a check (9 atoms, 1,088 k-points): 65 s on 4 vCPUs (Intel Xeon).", "r²SCAN single point (9 atoms, 637 k-points): 43 s on 4 vCPUs (AMD EPYC).", "Together these used 16 vCPU-minutes."]}}